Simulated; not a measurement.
{"formula": "La5Pt2Au2", "space_group": "Cmce", "property": "electric field gradients and quadrupole couplings", "method": {"name": "r²SCAN", "program": "dft", "known_error": "These runs use's own PAW data, which differ from the ground state's."}, "notes": ["The gradients are for atoms at rest. Vzz is the tensor's principal value of largest size. A coupling is the size of eQVzz/h, for the isotope's tabulated quadrupole moment Q (Stone, IAEA, INDC(NDS)-0833, 2021). A site's number counts its element's sites in the structure's order.", "Spin–orbit coupling is left out, which can move the gradients at and beside Pt and Au. In our tests it moved some heavy elements' by next to nothing, and Bi's in Bi₂Se₃ by over half.", "We haven't compared a gradient at Pt with measurement, so the known error doesn't cover it."], "caution": "Some of these results are doubtful; see the notes after them.", "structure": {"cell": {"a": 16.099, "b": 7.757, "c": 8.033}, "sites": [["La", "4a", 0, 0, 0], ["La", "16g", 0.1325, 0.1659, 0.3308], ["Pt", "8f", 0, 0.1328, 0.6312], ["Au", "8d", 0.2076, 0, 0]], "relaxed_in": "r²SCAN", "starting_structure": "a calculated one from the Alexandria database"}, "values": {"sites": {"La1": {"Vzz_1e21_V_per_m2": 2.67, "asymmetry": 0.02, "isotope": "139La", "quadrupole_coupling_size_MHz": 13.3, "highest_NQR_line_MHz": 2.85}, "La2": {"Vzz_1e21_V_per_m2": -4.85, "asymmetry": 0.28, "isotope": "139La", "quadrupole_coupling_size_MHz": 24.2, "highest_NQR_line_MHz": 5.14}, "Pt": {"Vzz_1e21_V_per_m2": 14.9, "asymmetry": 0.14}, "Au": {"Vzz_1e21_V_per_m2": 15.7, "asymmetry": 0.97, "isotope": "197Au", "quadrupole_coupling_size_MHz": 208, "highest_NQR_line_MHz": 119}}}, "ground_state": {"method": "r²SCAN", "program": "dft", "energy_above_hull_meV_per_atom": 42, "magnetic_order": "none"}, "notes_on_the_results": {"notes": ["By Löwdin's projections in the DFT code, Au's d orbitals hold 9.58 electrons, and dxy + dx²−y² − (dxz + dyz)/2 − dz² is 0.00, with z along the axis of Vzz. These counts move charge from anions to cations, so they compare only between sites with like neighbours, and to about 0.03 electron. A positive imbalance makes Vzz more positive, but uneven p orbitals, which aren't counted, often outweigh it.", "The gradient at Pt is what is left of large parts that cancel.", "The gradient at Au is less sure than the known error says. Those of linear gold(I) were 11 to 38% too small, and those of square-planar gold(III) up to 1.9 mm/s off, most of all where the measured one is near zero.", "At La1, La2 and Pt, a coarser mesh of k-points may change the gradient by up to a quarter, or by 0.04 × 10²¹ V/m² where it is small.", "Where the asymmetry is near 1, Vzz's sign and axis say little."]}, "run_times": {"this_property": ["r²SCAN single point with electric field gradients (18 atoms, 384 k-points): 1.7 min on 4 vCPUs (AMD EPYC).", "r²SCAN single point with electric field gradients on a coarser k-mesh as a check (18 atoms, 162 k-points): 2.5 min on 4 vCPUs (Intel Xeon).", "r²SCAN single point (18 atoms, 162 k-points): 47 s on 16 vCPUs (Intel Xeon).", "Together these used 29 vCPU-minutes."]}}